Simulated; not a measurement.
{"material": "amorphous SiO₂/largely crystalline HfO₂ with an oxide layer of Bi", "family": "dipole layers between amorphous silica and largely crystalline hafnia", "design": {"dopant": "Bi", "codopant": null, "share": 50}, "added_cations_1e14_per_cm2": {"Bi": 7.26}, "method": "Learned potentials made this structure. NEP89 quenched the two films, and PET-MAD relaxed them, and then, with every mass set to 25 u, melted the middle of the stack at 5000 K, held it at 3200 K for 4.5 ps, cooled it to 1400 K in 9 ps and then to 100 K, and relaxed it. r²SCAN at 500 eV (PAW, Γ point, dipole correction) then relaxed it for up to 12 steps, towards 0.12 eV/Å. Atoms tagged 0 stayed where the potentials put them, and those tagged 2 moved as one body. The undoped stacks' and crystalline oxides' values were calculated beforehand in the DFT code, with the same PAW files. A threshold shift is the vacuum step of a blank, which is the same stack with a layer of HfO₂, less this stack's.", "check_against_measurements": "This method missed its check: for six elements, differences between mean shifts were 0.32 V off, where 0.25 was allowed and predicting no change gives 0.44. That supports a large change's direction, and not its size. The other quantities are unchecked. No measured shift was compared for Bi.", "limits": "There is no silicon channel, gate metal or fixed charge, and the layer was put at the interface by hand. The potentials have no explicit long-range electrostatics. PET-MAD's energies favour large dipoles more than r²SCAN's do, so it probably exaggerates differences between layers. The slab's free faces can set its gap. The melt's height is fixed by an assumed volume for each oxide, which the added thickness mostly repeats.", "note": "This is one small glass. Its step scatters from glass to glass by 0.6 to 1.2 V, depending on the layer, so only the mean of many is a prediction. A state's shares are as the DFT code divides it among the atoms, and another division would give other shares.", "zero_of_the_shifts": "The blank only adds HfO₂ to HfO₂, which should shift nothing, yet its vacuum step lies 0.26 ± 0.05 V from that of the stack with no layer, for an unknown cause. So the zero of these shifts is unsure by about that much, and those from the blank were mostly more negative than the measured ones.", "threshold_shift_of_all_cells_V": {"mean": -0.673, "standard_error": 0.064, "cells": 128, "mean_from_the_stack_with_no_layer": -0.408}, "r2SCAN": {"vacuum_step_hafnia_less_silica_eV": -1.022, "slab_gap_eV": 3.995, "highest_filled_state_shares": {"O": 0.83, "Si": 0.0, "Hf": 0.03, "Bi": 0.14}, "lowest_empty_state_shares": {"O": 0.45, "Si": 0.01, "Hf": 0.04, "Bi": 0.5}, "threshold_shift_V": -0.478, "largest_force_left_eV_per_angstrom": 0.104, "dopants": {"Bi": {"effective_coordination_number": 3.45, "oxygen_bond_angstrom": 2.17, "share_of_its_oxygens_on_Si": 0.44, "share_of_its_oxygens_on_Hf": 0.56}}, "Si_O_Si_bridges": 40, "oxygens_on_one_Si": 16, "O_O_bonds": 0}, "structure_from_the_learned_potentials": {"cell_angstrom": [10.5, 10.5, 30.0], "elements": "O Si O O O O Si O O O Si O O O Si O O Si O Si O Si O O O Si O Si Si O Si Si O O O O Si O O O O O Si O O O O O Si Si Si Si O O O O O O O O Si O O Si Si Si O O Si O Si O O Hf O Hf Hf Hf Hf O Hf O Hf Hf O O Hf O Hf O Hf O Hf O O Hf O O O Hf O Hf O O O O O O O O O O Hf O O O O O O O O O O O Hf Hf Hf O Hf O O Hf O O O O Hf O Hf O Hf O O O Bi O O O Bi Bi Bi O O O O Bi Bi O Bi Bi O O O O", "tags": "01010000100110100100010101110100001000111101111011010101101111101001001111221122122112121211222211111221222112212122211112221221111212111222212111111111111111111111", "positions_angstrom": [[2.121, 7.28, 5.376], [5.659, 8.309, 10.041], [10.264, 1.556, 8.111], [5.66, 4.1, 18.658], [2.691, 8.242, 7.866], [8.355, 8.876, 6.931], [4.831, 10.38, 6.26], [0.05, 10.174, 6.151], [6.795, 4.266, 15.463], [6.27, 8.581, 8.499], [0.687, 0.964, 6.888], [5.076, 9.675, 10.625], [1.568, 2.64, 9.959], [10.127, 7.461, 5.748], [0.113, 7.346, 11.267], [0.096, 8.623, 8.163], [5.405, 4.219, 6.526], [4.395, 5.72, 10.054], [1.073, 3.748, 7.716], [0.381, 2.865, 8.871], [3.674, 9.359, 5.682], [9.829, 4.579, 10.995], [3.021, 3.514, 5.853], [10.036, 1.311, 11.876], [0.8, 4.905, 5.393], [6.647, 7.601, 12.867], [2.829, 7.57, 15.527], [6.008, 1.643, 12.994], [0.868, 6.426, 5.96], [4.344, 7.331, 10.084], [1.425, 3.586, 6.141], [3.498, 0.993, 8.483], [4.831, 1.484, 5.786], [4.603, 10.494, 7.853], [8.911, 3.792, 12.054], [6.742, 6.724, 6.769], [9.913, 8.779, 6.701], [4.023, 2.496, 8.085], [3.382, 0.92, 10.051], [2.954, 4.973, 9.905], [6.564, 6.813, 15.749], [9.976, 8.833, 11.312], [6.857, 8.356, 7.013], [5.066, 5.116, 11.398], [0.748, 7.02, 12.695], [9.73, 3.75, 9.584], [3.197, 3.414, 12.008], [1.055, 6.288, 7.579], [4.47, 4.239, 12.638], [8.887, 2.224, 12.542], [1.317, 7.613, 8.469], [2.461, 1.657, 16.504], [0.813, 2.128, 5.738], [9.102, 1.157, 16.736], [2.126, 0.716, 7.63], [4.708, 0.907, 12.391], [7.018, 6.029, 13.322], [6.137, 9.443, 6.017], [9.53, 6.163, 10.846], [1.277, 7.386, 10.063], [3.895, 0.021, 11.319], [0.873, 4.508, 11.522], [6.656, 7.737, 11.215], [5.452, 5.758, 7.14], [7.403, 5.658, 14.864], [3.242, 7.932, 6.348], [4.287, 6.706, 6.533], [5.203, 7.86, 13.599], [4.372, 2.923, 6.542], [5.309, 5.519, 8.746], [2.19, 3.883, 10.848], [9.068, 2.19, 14.143], [4.14, 2.13, 20.424], [4.473, 6.634, 15.074], [2.6, 3.393, 22.602], [4.35, 4.807, 23.088], [4.348, 5.872, 18.988], [9.69, 3.439, 20.394], [4.35, 10.054, 23.102], [6.105, 5.919, 22.808], [6.239, 8.349, 20.42], [9.599, 3.389, 22.606], [0.85, 4.804, 23.088], [2.635, 8.397, 20.442], [1.792, 1.696, 18.013], [2.6, 0.667, 22.806], [9.497, 8.604, 20.548], [4.349, 8.68, 24.574], [0.672, 0.618, 19.348], [7.846, 3.432, 24.561], [5.385, 3.603, 16.731], [6.638, 1.572, 19.675], [9.601, 2.138, 24.19], [2.599, 8.641, 22.618], [4.347, 3.435, 24.559], [0.851, 10.053, 23.102], [9.315, 1.734, 19.373], [9.617, 9.729, 18.827], [0.993, 2.142, 20.598], [0.956, 5.835, 18.966], [6.512, 9.552, 18.772], [7.852, 4.805, 23.092], [0.85, 6.239, 24.619], [7.833, 9.72, 21.058], [4.351, 0.996, 24.618], [6.097, 3.395, 22.604], [6.098, 8.642, 22.618], [0.88, 4.668, 20.968], [2.59, 4.593, 18.911], [0.851, 0.995, 24.62], [0.853, 3.433, 24.559], [7.671, 9.505, 16.482], [2.601, 7.386, 24.198], [4.376, 4.632, 20.895], [7.856, 6.239, 24.622], [9.6, 0.662, 22.811], [6.102, 0.667, 22.808], [8.034, 7.347, 20.079], [3.206, 0.217, 16.276], [2.408, 9.872, 19.121], [0.757, 9.875, 21.011], [9.602, 5.917, 22.804], [9.598, 8.638, 22.617], [4.35, 6.24, 24.618], [6.035, 3.262, 20.478], [7.849, 10.052, 23.104], [6.101, 2.143, 24.189], [8.967, 5.758, 15.175], [2.58, 3.388, 20.524], [7.829, 4.156, 20.89], [6.161, 1.49, 17.107], [2.601, 2.143, 24.188], [4.464, 9.762, 20.882], [2.599, 5.919, 22.803], [3.998, 5.168, 13.871], [9.929, 4.562, 18.798], [7.912, 0.594, 18.298], [7.851, 0.994, 24.624], [9.602, 7.385, 24.198], [0.851, 8.68, 24.574], [6.102, 7.388, 24.199], [4.394, 7.272, 20.587], [7.846, 8.679, 24.575], [5.909, 7.09, 18.602], [5.448, 10.349, 15.889], [6.368, 0.936, 14.399], [3.665, 2.748, 16.363], [0.545, 6.706, 17.233], [8.909, 9.877, 14.686], [0.468, 6.438, 14.694], [7.689, 7.52, 17.537], [2.508, 9.934, 11.892], [5.547, 3.185, 13.186], [4.472, 5.461, 16.819], [1.237, 1.924, 15.474], [1.618, 8.566, 16.914], [9.906, 2.864, 15.931], [0.72, 7.388, 20.267], [4.552, 0.511, 19.135], [0.695, 10.436, 10.776], [7.769, 8.561, 13.519], [7.4, 1.63, 12.158], [2.756, 7.194, 18.683], [10.479, 8.448, 15.256]]}, "structure_after_r2SCAN": {"cell_angstrom": [10.5, 10.5, 30.0], "elements": "O Si O O O O Si O O O Si O O O Si O O Si O Si O Si O O O Si O Si Si O Si Si O O O O Si O O O O O Si O O O O O Si Si Si Si O O O O O O O O Si O O Si Si Si O O Si O Si O O Hf O Hf Hf Hf Hf O Hf O Hf Hf O O Hf O Hf O Hf O Hf O O Hf O O O Hf O Hf O O O O O O O O O O Hf O O O O O O O O O O O Hf Hf Hf O Hf O O Hf O O O O Hf O Hf O Hf O O O Bi O O O Bi Bi Bi O O O O Bi Bi O Bi Bi O O O O", "tags": "01010000100110100100010101110100001000111101111011010101101111101001001111221122122112121211222211111221222112212122211112221221111212111222212111111111111111111111", "positions_angstrom": [[2.121, 7.28, 5.376], [5.695, 8.296, 10.042], [10.264, 1.556, 8.111], [5.994, 4.189, 18.453], [2.691, 8.242, 7.866], [8.355, 8.876, 6.931], [4.831, 10.38, 6.26], [0.05, 10.174, 6.151], [7.089, 4.242, 15.298], [6.27, 8.581, 8.499], [0.687, 0.964, 6.888], [5.081, 9.648, 10.624], [1.591, 2.641, 9.938], [10.127, 7.461, 5.748], [0.207, 7.34, 11.297], [0.096, 8.623, 8.163], [5.405, 4.219, 6.526], [4.431, 5.677, 10.08], [1.073, 3.748, 7.716], [0.381, 2.865, 8.871], [3.674, 9.359, 5.682], [9.85, 4.582, 11.002], [3.021, 3.514, 5.853], [9.991, 1.349, 11.554], [0.8, 4.905, 5.393], [6.86, 7.614, 12.768], [3.109, 7.611, 15.421], [6.045, 1.589, 12.948], [0.868, 6.426, 5.96], [4.407, 7.287, 10.172], [1.425, 3.586, 6.141], [3.498, 0.993, 8.483], [4.831, 1.484, 5.786], [4.603, 10.494, 7.853], [8.889, 3.791, 12.018], [6.742, 6.724, 6.769], [9.913, 8.779, 6.701], [4.023, 2.496, 8.085], [3.382, 0.891, 10.047], [2.964, 4.976, 9.957], [6.86, 6.794, 15.587], [10.077, 8.826, 11.401], [6.857, 8.356, 7.013], [5.152, 4.977, 11.348], [0.97, 6.963, 12.641], [9.756, 3.793, 9.57], [3.215, 3.378, 12.024], [1.055, 6.288, 7.579], [4.52, 4.173, 12.621], [8.895, 2.19, 12.378], [1.317, 7.613, 8.469], [2.712, 1.691, 16.138], [0.813, 2.128, 5.738], [9.339, 1.211, 16.575], [2.126, 0.716, 7.63], [4.718, 0.898, 12.365], [7.178, 6.018, 13.17], [6.137, 9.443, 6.017], [9.6, 6.178, 10.897], [1.315, 7.402, 10.053], [3.906, -0.003, 11.319], [0.876, 4.443, 11.566], [6.798, 7.77, 11.128], [5.452, 5.758, 7.14], [7.658, 5.641, 14.679], [3.242, 7.932, 6.348], [4.287, 6.706, 6.533], [5.437, 7.922, 13.509], [4.372, 2.923, 6.542], [5.309, 5.519, 8.746], [2.202, 3.857, 10.869], [9.21, 2.045, 13.956], [4.539, 2.294, 20.35], [4.723, 6.657, 14.938], [2.974, 3.528, 22.417], [4.725, 4.943, 22.903], [4.714, 6.0, 18.779], [10.067, 3.545, 20.193], [4.724, 10.19, 22.916], [6.479, 6.055, 22.623], [6.598, 8.488, 20.216], [9.973, 3.525, 22.421], [1.224, 4.94, 22.903], [2.999, 8.542, 20.255], [1.907, 1.629, 17.566], [2.974, 0.803, 22.62], [9.87, 8.723, 20.367], [4.723, 8.816, 24.388], [1.008, 0.72, 19.118], [8.22, 3.567, 24.376], [5.665, 3.6, 16.558], [6.998, 1.742, 19.485], [9.975, 2.274, 24.005], [2.974, 8.776, 22.433], [4.721, 3.571, 24.374], [1.225, 10.188, 22.916], [9.65, 1.821, 19.227], [9.966, 9.825, 18.638], [1.418, 2.293, 20.276], [1.328, 5.954, 18.83], [6.68, 9.77, 18.665], [8.226, 4.94, 22.906], [1.224, 6.374, 24.434], [8.211, 9.863, 20.85], [4.725, 1.132, 24.433], [6.472, 3.53, 22.419], [6.472, 8.778, 22.433], [1.25, 4.803, 20.786], [2.958, 4.704, 18.725], [1.225, 1.13, 24.435], [1.227, 3.569, 24.374], [8.026, 9.398, 16.452], [2.975, 7.521, 24.012], [4.765, 4.811, 20.702], [8.23, 6.374, 24.436], [9.974, 0.797, 22.625], [6.476, 0.803, 22.622], [8.396, 7.494, 19.846], [3.496, 0.271, 15.889], [2.75, 9.983, 18.906], [1.114, 10.015, 20.82], [9.976, 6.053, 22.618], [9.973, 8.774, 22.432], [4.724, 6.376, 24.432], [6.418, 3.428, 20.293], [8.223, 10.188, 22.918], [6.475, 2.278, 24.004], [9.235, 5.751, 14.941], [2.979, 3.547, 20.367], [8.218, 4.301, 20.696], [6.426, 1.538, 16.924], [2.975, 2.279, 24.002], [4.783, 9.916, 20.727], [2.973, 6.055, 22.618], [4.1, 5.203, 13.789], [10.318, 4.651, 18.605], [8.248, 0.653, 18.185], [8.225, 1.129, 24.438], [9.976, 7.521, 24.012], [1.225, 8.816, 24.388], [6.476, 7.524, 24.014], [4.769, 7.432, 20.367], [8.22, 8.815, 24.39], [6.3, 7.205, 18.389], [5.662, 10.295, 15.853], [6.498, 0.791, 14.269], [3.906, 2.801, 16.19], [0.784, 6.867, 17.145], [9.144, 9.831, 14.584], [0.771, 6.414, 14.634], [8.119, 7.372, 17.315], [2.518, 9.918, 11.894], [5.56, 3.114, 13.248], [4.779, 5.5, 16.65], [1.535, 1.983, 15.05], [1.874, 8.692, 16.724], [10.181, 2.833, 15.636], [1.087, 7.509, 20.127], [4.909, 0.691, 19.005], [0.752, 10.391, 10.705], [8.033, 8.501, 13.417], [7.387, 1.636, 12.04], [3.09, 7.297, 18.509], [10.782, 8.454, 15.077]]}, "run_times": ["melt and quench of 2 cells with the learned potential PET-MAD, 64 runs (164 atoms): 2,056 to 6,137 s each on 4 vCPUs (AMD EPYC, Intel Xeon).", "r²SCAN relaxation, 128 runs (164 atoms): 102 to 1,683 s each on 16 vCPUs (AMD EPYC, Intel Xeon).", "HSE06 single point, 4 runs (164 atoms): 392 to 1,036 s each on 16 vCPUs (AMD EPYC, Intel Xeon)."]}